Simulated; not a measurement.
{"formula": "Rb4Pu3SbTe8", "space_group": "R-3m", "property": "relaxed structure and formation energy", "method": {"name": "r²SCAN+rVV10", "program": "dft", "known_error": "On compounds of Pa to Cm in our tests, with or without rVV10, it missed over 50 measured formation enthalpies by 0.07 to 0.08 eV per atom and 147 volumes by 2.2% on average."}, "notes": ["A learned potential took the relaxation's first steps, and DFT finished it. No distortion of lower symmetry was looked for, except any that an order of spins or orbitals brings, so the crystal may be unstable against one.", "The values with spin–orbit coupling rest on a further run, with no atom moved and the spins started along c. All the others leave it out. With Pa to Cm we haven't tested the coupling's effect on the formation energy against measurement, and it can differ much between functionals and between programs.", "The hull is built from a list of measured and predicted phases of these elements, in the same method. Most of those were relaxed by a learned potential and then loosely by DFT, which in a few left the potential's cell as it was.", "In our tests the cohesive energies of Th to Cm missed by up to 1 eV per atom.", "The density takes Pu's mass number as 244.", "A label such as Rb1 counts that element's sites, in the structure's order.", "The formation energy is relative to bcc Rb, distorted δ-Pu (not its usual form, antiferromagnetic in r²SCAN+rVV10, unlike the real metal), rhombohedral Sb and trigonal Te.", "Our list of phases has no other structure of this formula, so none was compared.", "A partly filled 5f shell has several states in r²SCAN, and a calculation can end in one that is up to 0.1 eV per atom above the lowest, with another gap and another ranking of the magnetic orders.", "The moments on plutonium are the spins alone, without the orbital moment, which opposes the spin and is usually as large or larger. The real moments on plutonium, and their order, may be quite different, or they may vanish. With five 5f electrons plutonium's real moment is about 1 μB at most, and with six it is zero, so a larger spin here doesn't mean a larger real moment.", "Plutonium has no stable isotope, so this crystal is radioactive.", "With moments on an open 5f shell, the gap in r²SCAN+rVV10 was typically one to two thirds of HSE06's in our tests, both without spin–orbit coupling, which may narrow them.", "With spin–orbit coupling a gap in r²SCAN+rVV10 is usually too narrow, so it needn't be nearer the real one than the gap without.", "r²SCAN+rVV10 can choose the wrong magnetic order, or give one to a crystal that really has none."], "caution": "Some of these results are doubtful; see the notes after them.", "structure": {"cell": {"a": 9.18, "c": 25.116}, "sites": [["Rb", "3a", 0, 0, 0], ["Rb", "9e", 0.5, 0, 0], ["Pu", "9d", 0.5, 0, 0.5], ["Sb", "3b", 0, 0, 0.5], ["Te", "6c", 0, 0, 0.2351], ["Te", "18h", 0.1643, 0.8357, 0.5671]], "relaxed_in": "r²SCAN+rVV10", "before_relaxation": {"source": "a calculated one from the Alexandria database", "space_group": "R-3m", "cell": {"a": 9.233, "c": 25.408}, "sites": [["Rb", "3a", 0, 0, 0], ["Rb", "9e", 0.5, 0, 0], ["Pu", "9d", 0.5, 0, 0.5], ["Sb", "3b", 0, 0, 0.5], ["Te", "6c", 0, 0, 0.2329], ["Te", "18h", 0.1654, 0.8346, 0.5658]]}}, "values": {"formation_energy_eV_per_atom": -1.245, "energy_above_hull_meV_per_atom": 0, "cohesive_energy_eV_per_atom": 3.57, "band_gap_eV": 0.86, "density_g_per_cm3": 6.02, "volume_Å3_per_atom": 38.19, "magnetic_order": "ferromagnetic", "kind_of_order_is_decided_in_this_method": false, "net_moment_μB_per_formula_unit": 15.0, "formation_energy_with_spin_orbit_eV_per_atom": -1.221, "band_gap_with_spin_orbit_eV": 0.73, "dimensions_of_bonding": 3, "is_polar": false, "nearest_neighbours_Å": {"Sb–Te": 3.11, "Pu–Te": 3.16, "Rb–Te": 3.62}, "neighbours": {"Rb1": "6 Te at 3.67 Å [RbTe₆ octahedron, angles 79 to 101°]", "Rb2": "6 Te (2 at 3.62 and 4 at 3.63 Å) [RbTe₆ octahedron, angles 77 to 103°]", "Pu": "6 Te at 3.16 Å [PuTe₆ octahedron, angles 85 to 95°]", "Sb": "6 Te at 3.11 Å [SbTe₆ octahedron, angles 87 to 93°]", "Te1": "3 Pu at 3.16 Å and 3 Rb at 3.62 Å", "Te2": "1 Sb at 3.11 Å, 2 Pu at 3.16 Å and 3 Rb (2 at 3.63 and 1 at 3.67 Å)"}, "lowest_mixture_of_other_formulas": [{"formula": "RbPuTe2", "space_group": "R-3m", "share_of_atoms": 0.75, "formation_energy_eV_per_atom": -1.453, "structure_is_by_analogy": true}, {"formula": "RbSbTe2", "space_group": "R-3m", "share_of_atoms": 0.25, "formation_energy_eV_per_atom": -0.606, "structure_is_by_analogy": true}], "energy_above_that_mixture_meV_per_atom": -3}, "notes_on_the_results": {"notes": ["Another state ties with parallel spins, which are shown by convention.", "Through its 6 Te, Pu shares edges with 4 Pu and 2 Sb. Through its 6 Te, Sb shares edges with 6 Pu. That count leaves out Rb.", "The magnetic order is undecided, since the lowest states are too close to rank with confidence.", "Whether the band gap is direct is left open, since the calculated cell is nearly 4 copies of a smaller one, whose bands it folds together.", "Spin–orbit coupling changes the gap by at most a third, and on average narrows the direct gaps by under a third of the least one, so the bands are taken not to be inverted by it."]}, "run_times": {"relaxation_and_ground_state": ["The learned potential PET-OMat, first guess at the structure, which DFT may not use (16 atoms): 7 s on 4 vCPUs (Intel Xeon).", "r²SCAN+rVV10 single point, 3 runs (16 atoms, spin-polarised): from 76 s (25 k-points, light settings) to 2.0 min (16 k-points) on 4 vCPUs, summing to 5.0 min.", "r²SCAN+rVV10 single point, 8 runs (spin-polarised): from 24 s (16 atoms, 36 k-points, light settings) to 13 min (32 atoms, 18 k-points, light settings) on 16 vCPUs (Intel Xeon), summing to 35 min.", "r²SCAN+rVV10 relaxation, 3 runs (spin-polarised): from 1.7 min (16 atoms, 4×4×4 k-mesh, 2 steps) to 3.5 min (32 atoms, 32 k-points, 2 steps) on 16 vCPUs, summing to 8.6 min.", "r²SCAN+rVV10 single point with band energies, 3 runs (16 atoms, spin-polarised): from 47 s (25 k-points, bands at 13 k-points) to 78 s (4×4×4 k-mesh, bands at 30 k-points) on 16 vCPUs (Intel Xeon), summing to 3.3 min.", "r²SCAN+rVV10+SOC single point with band energies, 2 runs (16 atoms, 25 k-points): 7.7 min (bands at 13 k-points) and 18 min (with a search for the band edges over many further k-points) on 16 vCPUs (Intel Xeon).", "Together these used 20 vCPU-hours."]}}